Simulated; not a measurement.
{"formula": "TlCr(SeO4)2", "space_group": "P-3", "property": "altermagnetism and spin splitting", "method": {"name": "r²SCAN", "program": "dft", "known_error": "Its classing of a given order agreed with a second analysis for all 137 antiferromagnets in our tests, so it is as sure as the calculated order and structure."}, "notes": ["These values belong to the calculated collinear order, which may well not be the real one, and another order would have others.", "The values leave out spin–orbit coupling.", "The remaining notes are on the crystal's structure and ground state.", "r²SCAN can choose the wrong magnetic order, or give one to a crystal that really has none."], "caution": "The crystal's structure or ground state is in some doubt; see the notes after the results.", "values": {"is_altermagnet": false, "largest_spin_moment_within_a_sphere_μB": 2.4}, "structure": {"cell": {"a": 4.945, "c": 8.528}, "sites": [["Tl", "1a", 0, 0, 0], ["Cr", "1b", 0, 0, 0.5], ["Se", "2d", "1/3", "2/3", 0.2998], ["O", "2d", "1/3", "2/3", 0.1097], ["O", "6g", 0.0323, 0.3342, 0.3616]], "relaxed_in": "r²SCAN", "starting_structure": "a calculated one, made by putting other elements into a structure from the Materials Project or the Crystallography Open Database and relaxing it with the learned potential PET-OMat"}, "ground_state": {"method": "r²SCAN", "program": "dft", "energy_above_hull_meV_per_atom": 8, "magnetic_order": "antiferromagnetic", "kind_of_order_is_decided_in_this_method": false}, "notes_on_the_results": {"notes": ["In the calculated order, spins are opposed in 2/3 of the Cr–Cr pairs at 4.95 Å. The real crystal's pattern can be another.", "It isn't an altermagnet, since a translation takes one spin's atoms to the other's, which makes the two spins' bands the same at every k-point. None of the orders that were searched is one.", "The remaining notes are on the crystal's structure and ground state.", "The magnetic order is undecided, since the lowest states are too close to rank with confidence.", "Without a U, the gap in r²SCAN of a compound with moments on an open d shell can be several times too narrow."]}}